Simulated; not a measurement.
{"formula": "RbCuPuTe3", "space_group": "Cmcm", "property": "band gap", "method": {"name": "HSE06, without phonons or spin–orbit coupling", "program": "dft", "known_error": "In our tests HSE06 left no gap in two magnets that are measured to have one of about 1 eV or more."}, "notes": ["The calculation keeps the crystal's symmetry, so it could miss a gap that needs orbitals or charges to order, or atoms to pair.", "The remaining notes are on the crystal's structure and ground state.", "A partly filled 5f shell has several states in r²SCAN, and a calculation can end in one that is up to 0.1 eV per atom above the lowest, with another gap and another ranking of the magnetic orders.", "The ground state's band edges weren't searched for again with spin–orbit coupling, so its gap with that may be too wide. The ground state's two gaps alone don't show whether spin–orbit coupling has inverted the bands.", "r²SCAN+rVV10 can choose the wrong magnetic order, or give one to a crystal that really has none."], "caution": "Some of these results are doubtful; see the notes after them.", "structure": {"cell": {"a": 4.383, "b": 15.784, "c": 11.393}, "sites": [["Rb", "4c", 0, 0.2549, 0.25], ["Cu", "4c", 0, 0.5338, 0.25], ["Pu", "4a", 0, 0, 0], ["Te", "4c", 0, 0.9369, 0.25], ["Te", "8f", 0, 0.3729, 0.5619]], "relaxed_in": "r²SCAN+rVV10", "starting_structure": "a calculated one from the Open Quantum Materials Database"}, "values": {"band_gap_eV": 0.0}, "ground_state": {"method": "r²SCAN+rVV10", "program": "dft", "energy_above_hull_meV_per_atom": 0, "band_gap_eV": 0.15, "band_gap_with_spin_orbit_eV": 0.11, "magnetic_order": "antiferromagnetic"}, "notes_on_the_results": {"notes": ["HSE06 closes the semilocal gap, though in our runs on magnetic salts it nearly always widened so narrow a gap, so its electrons may have settled in another state.", "The remaining notes are on the crystal's structure and ground state.", "The ground state's moments on plutonium are the spins alone, without the orbital moments that spin–orbit coupling brings. The real moments on plutonium, and their order, may be quite different, or they may vanish."]}, "run_times": {"this_property": ["HSE06 single point with band energies, 3 runs (24 atoms, 12 k-points, bands at 8 k-points, spin-polarised): 59 min to 2.3 h each on 32 vCPUs (Intel Xeon), summing to 4.3 h.", "PBEsol+U single point, 3 runs (24 atoms, 4 k-points, spin-polarised): 52 s to 2.6 min each on 4 vCPUs (Intel Xeon), summing to 4.6 min.", "PBEsol+U search for the lowest filling of the orbitals (24 atoms, 4 k-points, spin-polarised, light settings): 6.9 min on 4 vCPUs (Intel Xeon).", "HSE06 single point with band energies, with its SCF unconverged, 2 runs (24 atoms, 12 k-points, bands at 8 k-points, spin-polarised): 12 to 23 min each on 32 vCPUs (Intel Xeon).", "Together these used 156 vCPU-hours."]}}